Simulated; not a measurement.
{"formula": "BaPd2BiSb", "space_group": "P2_1/m", "property": "Mössbauer parameters", "of": {"nucleus": "121Sb"}, "method": {"name": "r²SCAN+rVV10", "program": "dft", "known_error": "In our tests its isomer shifts missed 16 measured ones by 0.5 mm/s on average, and its quadrupole couplings missed 83 measured ones of various elements, three of them Sb's, by 10% in the median."}, "notes": ["The parameters are for atoms at rest. Velocities are for the γ ray of 37.13 keV. The coupling is eQVzz, for the ground level's tabulated quadrupole moment Q of −543 mb (Stone, IAEA, INDC(NDS)-0833, 2021).", "The isomer shift is against InSb, from the density at the nucleus by a straight line that is fitted to the measured shifts of 16 sites. In our tests that line put InSb itself at +0.47 mm/s, and not at zero. How well it ranks similar crystals hasn't been tested.", "Spin–orbit coupling is left out, which can move the gradients at and beside Bi and Sb. In our tests it moved some heavy elements' by next to nothing, and Bi's in Bi₂Se₃ by over half."], "structure": {"cell": {"a": 4.81, "b": 4.785, "c": 10.872, "beta": 90.76}, "sites": [["Ba", "2e", 0.2462, 0.25, 0.2386], ["Pd", "2e", 0.2515, 0.25, 0.6379], ["Pd", "2e", 0.7843, 0.25, 0.0008], ["Bi", "2e", 0.749, 0.25, 0.5004], ["Sb", "2e", 0.2708, 0.25, 0.8831]], "relaxed_in": "r²SCAN+rVV10", "starting_structure": "a calculated one, made by putting other elements into a structure from the Materials Project or the Crystallography Open Database and relaxing it with the learned potential PET-OMat"}, "values": {"sites": {"Sb": {"isomer_shift_mm_per_s": 1.12, "quadrupole_coupling_mm_per_s": -1.76, "Vzz_1e21_V_per_m2": 4.02, "asymmetry": 0.54, "Vzz_axis": "at 29° to its shortest bond (to Pd)"}}}, "ground_state": {"method": "r²SCAN+rVV10", "program": "dft", "energy_above_hull_meV_per_atom": 0, "magnetic_order": "none"}, "notes_on_the_results": {"notes": ["By Löwdin's projections, Sb's valence shell holds 1.53 s and 3.52 p electrons, of which the p orbital along the axis of Vzz holds 1.15 electrons, and the two across it 1.19 each on average. These counts move charge from anions to cations, so they compare only between sites with like neighbours, and to about 0.03 electron. In our tests an imbalance of under 0.2 electron followed the gradient poorly. In a few test crystals an s electron was worth about −19 mm/s of shift, and a p electron +1."]}, "run_times": {"this_property": ["r²SCAN+rVV10 single point with electric field gradients, 2 runs (10 atoms): 29 s (770 k-points) and 53 s (1,584 k-points) on 16 vCPUs (AMD EPYC).", "r²SCAN+rVV10 single point (10 atoms, 360 k-points): 25 s on 16 vCPUs (AMD EPYC).", "Together these used 29 vCPU-minutes."]}}